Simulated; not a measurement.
{"series": "Ions by the loss of Et from SiEt2Clₙ, in the gas", "what_changes": "the number of Cl ligands, n", "about": "These values are gathered from the members' own records, and the series may have further members that aren't given here. A pair of members is compared in the methods that have both. The methods disagree on it if two put it in opposite orders, each by more than any stated margin, and it's otherwise too close to tell if one is within that margin. Signs are counted likewise. A percentage is null where the mean size is within the margin. Agreement between methods doesn't show that they're right.", "quantities": [{"quantity": "the threshold at 0 K of dissociative attachment, with the electron on what is lost, in eV", "methods_and_checks": ["A threshold is the least energy that an electron has to bring for the parts at rest, with no barrier or resonance calculated, and a negative one means that the step gives out energy. Single points in PySCF, in a triple-zeta basis with diffuse functions (quadruple zeta for CCSD(T)), on ωB97X-D3(BJ) structures, with a shared spin–orbit shift and, unless the value is vertical, zero-point energy. A member may never have been made. Each ion has the lowest form that any start reached. Other isomers weren't searched for, and may lie lower. Thresholds of attachment aren't checked against measurements."], "members": [{"member": "e⁻ + SiEt2 → SiEt + C2H5⁻", "ωB97M-V": 3.28, "PBE0-D3(BJ)": 3.24, "r²SCAN-D4": 3.14, "B2GP-PLYP-D3(BJ)": 3.23, "CCSD(T)": 3.21}, {"member": "e⁻ + SiEt2Cl → SiEtCl + C2H5⁻", "ωB97M-V": 2.35, "PBE0-D3(BJ)": 2.73, "r²SCAN-D4": 2.75, "B2GP-PLYP-D3(BJ)": 2.58, "CCSD(T)": 2.44}, {"member": "e⁻ + SiEt2Cl2 → SiEtCl2 + C2H5⁻", "ωB97M-V": 4.12, "PBE0-D3(BJ)": 4.02, "r²SCAN-D4": 3.89, "B2GP-PLYP-D3(BJ)": 4.07, "CCSD(T)": 4.07}], "agreement": {"margin": 0.05, "all methods": {"on_each_member's_sign": {"agree": 3, "disagree": 0}, "on_each_pair's_order": {"agree": 3, "disagree": 0}}, "PBE0-D3(BJ) against ωB97M-V": {"on_each_member's_sign": {"agree": 3, "disagree": 0}, "on_each_pair's_order": {"agree": 3, "disagree": 0}, "mean_difference": 0.08, "mean_absolute_difference_as_percent_of_the_mean_size": 5.3, "mean_absolute_difference_in_changes_between_members_as_percent_of_their_mean_size": 27.1}, "r²SCAN-D4 against ωB97M-V": {"on_each_member's_sign": {"agree": 3, "disagree": 0}, "on_each_pair's_order": {"agree": 3, "disagree": 0}, "mean_difference": 0.01, "mean_absolute_difference_as_percent_of_the_mean_size": 7.9, "mean_absolute_difference_in_changes_between_members_as_percent_of_their_mean_size": 35.6}, "B2GP-PLYP-D3(BJ) against ωB97M-V": {"on_each_member's_sign": {"agree": 3, "disagree": 0}, "on_each_pair's_order": {"agree": 3, "disagree": 0}, "mean_difference": 0.0433, "mean_absolute_difference_as_percent_of_the_mean_size": 3.4, "mean_absolute_difference_in_changes_between_members_as_percent_of_their_mean_size": 15.8}, "CCSD(T) against ωB97M-V": {"on_each_member's_sign": {"agree": 3, "disagree": 0}, "on_each_pair's_order": {"agree": 3, "disagree": 0}, "mean_difference": -0.01, "mean_absolute_difference_as_percent_of_the_mean_size": 2.2, "mean_absolute_difference_in_changes_between_members_as_percent_of_their_mean_size": 9.0}}}, {"quantity": "the threshold at 0 K of dissociative ionisation, in eV", "methods_and_checks": ["A threshold is the least energy that an electron has to bring for the parts at rest, with no barrier or resonance calculated, and a negative one means that the step gives out energy. Single points in PySCF, in a triple-zeta basis with diffuse functions (quadruple zeta for CCSD(T)), on ωB97X-D3(BJ) structures, with a shared spin–orbit shift and, unless the value is vertical, zero-point energy. A member may never have been made. Each ion has the lowest form that any start reached. Other isomers weren't searched for, and may lie lower. The check that follows covers only the members that are marked as within it. On 16 measured thresholds of dissociative ionisation (of halomethanes, three hydrides and three carbonyls), ωB97M-V is off by a mean of 0.25 eV (2.1%), which passes the limit of 3% that was set beforehand, as do its trends."], "members": [{"member": "e⁻ + SiEt2 → SiEt⁺ + C2H5 + 2 e⁻", "ωB97M-V": 9.6, "PBE0-D3(BJ)": 9.66, "r²SCAN-D4": 9.56, "B2GP-PLYP-D3(BJ)": 9.66, "CCSD(T)": 9.81}, {"member": "e⁻ + SiEt2Cl → SiEtCl⁺ + C2H5 + 2 e⁻", "ωB97M-V": 10.48, "PBE0-D3(BJ)": 10.54, "r²SCAN-D4": 10.39, "B2GP-PLYP-D3(BJ)": 10.51, "CCSD(T)": 10.66}, {"member": "e⁻ + SiEt2Cl2 → SiEtCl2⁺ + C2H5 + 2 e⁻", "ωB97M-V": 10.9, "PBE0-D3(BJ)": 10.84, "r²SCAN-D4": 10.69, "B2GP-PLYP-D3(BJ)": 10.85, "CCSD(T)": 11.0}], "agreement": {"margin": 0.05, "all methods": {"on_each_member's_sign": {"agree": 3, "disagree": 0}, "on_each_pair's_order": {"agree": 3, "disagree": 0}}, "PBE0-D3(BJ) against ωB97M-V": {"on_each_member's_sign": {"agree": 3, "disagree": 0}, "on_each_pair's_order": {"agree": 3, "disagree": 0}, "mean_difference": 0.02, "mean_absolute_difference_as_percent_of_the_mean_size": 0.6, "mean_absolute_difference_in_changes_between_members_as_percent_of_their_mean_size": 9.2}, "r²SCAN-D4 against ωB97M-V": {"on_each_member's_sign": {"agree": 3, "disagree": 0}, "on_each_pair's_order": {"agree": 3, "disagree": 0}, "mean_difference": -0.113, "mean_absolute_difference_as_percent_of_the_mean_size": 1.1, "mean_absolute_difference_in_changes_between_members_as_percent_of_their_mean_size": 13.1}, "B2GP-PLYP-D3(BJ) against ωB97M-V": {"on_each_member's_sign": {"agree": 3, "disagree": 0}, "on_each_pair's_order": {"agree": 3, "disagree": 0}, "mean_difference": 0.0133, "mean_absolute_difference_as_percent_of_the_mean_size": 0.5, "mean_absolute_difference_in_changes_between_members_as_percent_of_their_mean_size": 8.5}, "CCSD(T) against ωB97M-V": {"on_each_member's_sign": {"agree": 3, "disagree": 0}, "on_each_pair's_order": {"agree": 3, "disagree": 0}, "mean_difference": 0.163, "mean_absolute_difference_as_percent_of_the_mean_size": 1.6, "mean_absolute_difference_in_changes_between_members_as_percent_of_their_mean_size": 8.5}}}, {"quantity": "the threshold at 0 K of dissociative attachment, with the electron on what remains, in eV", "methods_and_checks": ["A threshold is the least energy that an electron has to bring for the parts at rest, with no barrier or resonance calculated, and a negative one means that the step gives out energy. Single points in PySCF, in a triple-zeta basis with diffuse functions (quadruple zeta for CCSD(T)), on ωB97X-D3(BJ) structures, with a shared spin–orbit shift and, unless the value is vertical, zero-point energy. A member may never have been made. Each ion has the lowest form that any start reached. Other isomers weren't searched for, and may lie lower. Thresholds of attachment aren't checked against measurements."], "members": [{"member": "e⁻ + SiEt2 → SiEt⁻ + C2H5", "ωB97M-V": 2.27, "PBE0-D3(BJ)": 1.89, "r²SCAN-D4": 1.63, "B2GP-PLYP-D3(BJ)": 2.08, "CCSD(T)": 2.08}, {"member": "e⁻ + SiEt2Cl → SiEtCl⁻ + C2H5", "ωB97M-V": 1.32, "PBE0-D3(BJ)": 1.35, "r²SCAN-D4": 1.22, "B2GP-PLYP-D3(BJ)": 1.37, "CCSD(T)": 1.33}, {"member": "e⁻ + SiEt2Cl2 → SiEtCl2⁻ + C2H5", "ωB97M-V": 1.58, "PBE0-D3(BJ)": 1.58, "r²SCAN-D4": 1.47, "B2GP-PLYP-D3(BJ)": 1.62, "CCSD(T)": 1.62}], "agreement": {"margin": 0.05, "all methods": {"on_each_member's_sign": {"agree": 3, "disagree": 0}, "on_each_pair's_order": {"agree": 3, "disagree": 0}}, "PBE0-D3(BJ) against ωB97M-V": {"on_each_member's_sign": {"agree": 3, "disagree": 0}, "on_each_pair's_order": {"agree": 3, "disagree": 0}, "mean_difference": -0.117, "mean_absolute_difference_as_percent_of_the_mean_size": 7.9, "mean_absolute_difference_in_changes_between_members_as_percent_of_their_mean_size": 43.2}, "r²SCAN-D4 against ωB97M-V": {"on_each_member's_sign": {"agree": 3, "disagree": 0}, "on_each_pair's_order": {"agree": 3, "disagree": 0}, "mean_difference": -0.283, "mean_absolute_difference_as_percent_of_the_mean_size": 16.4, "mean_absolute_difference_in_changes_between_members_as_percent_of_their_mean_size": 56.8}, "B2GP-PLYP-D3(BJ) against ωB97M-V": {"on_each_member's_sign": {"agree": 3, "disagree": 0}, "on_each_pair's_order": {"agree": 3, "disagree": 0}, "mean_difference": -0.0333, "mean_absolute_difference_as_percent_of_the_mean_size": 5.4, "mean_absolute_difference_in_changes_between_members_as_percent_of_their_mean_size": 25.3}, "CCSD(T) against ωB97M-V": {"on_each_member's_sign": {"agree": 3, "disagree": 0}, "on_each_pair's_order": {"agree": 3, "disagree": 0}, "mean_difference": -0.0467, "mean_absolute_difference_as_percent_of_the_mean_size": 4.6, "mean_absolute_difference_in_changes_between_members_as_percent_of_their_mean_size": 24.2}}}]}